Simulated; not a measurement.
{"formula": "Hf8C4ON3", "space_group": "R-3m", "property": "orbital make-up of the electronic states", "method": {"name": "r²SCAN, with Löwdin's projections of the states", "program": "our DFT code", "known_error": "In our tests on 61 crystals, our DFT code and VASP agreed within 0.05 eV on a centre and 1 point on a share nine times in ten, but another choice of orbitals often changes a share by 10 to 60% of itself, and typically moves a centre by 0.1 eV, or by 0.3 for an early metal's d and 0.7 for a metal's p."}, "notes": ["Our DFT code projects the states on free atoms' orbitals, made orthogonal by Löwdin's method, and our own script averages over energy, so counts and shares are approximate.", "A shell's centre is the mean energy of the middle 80% of its filled states, over all its element's atoms, and its marks are the means around their 10% and 90% points. Its count includes its share of the bonds, so a formally empty shell has one too.", "What a shell has below the lowest energy that is counted, as in the 2s bands of N, O and F, is left out, so its count can be short.", "Energies are from the Fermi level, and states are counted down to −12 eV. A shell may have gaps between its marks, so its centre is a mean and needn't be a level. Weight in a distant band can pull a mark far out, and the centre too.", "Densities of states are of both spins, and are converged to about 5%, except beside narrow peaks and in dips. Those at the Fermi level are averaged over about 0.1 eV, so beside a steep edge they take in its tail.", "The rest of the states lies in shells that aren't named, such as most elements' outer s, or in no orbital, as between the atoms. Most metals' empty p shells aren't projected on, so their neighbours' counts and shares take in part of that weight.", "These states are calculated without spin–orbit coupling, which would split Hf 5d."], "values": {"filled_shells": {"Hf 5d": {"electrons_per_atom": 2.5, "centre_eV": -4.42, "lower_mark_eV": -8.9, "upper_mark_eV": -0.9}, "C 2p": {"electrons_per_atom": 3.4, "centre_eV": -3.96, "lower_mark_eV": -5.9, "upper_mark_eV": -2.5}, "O 2p": {"electrons_per_atom": 4.9, "centre_eV": -7.13, "lower_mark_eV": -7.9, "upper_mark_eV": -4.7}, "N 2p": {"electrons_per_atom": 4.2, "centre_eV": -5.26, "lower_mark_eV": -6.7, "upper_mark_eV": -3.1}}, "states_at_the_fermi_level_per_eV_per_atom": 0.18, "mean_states_per_eV_per_atom_in_ranges_from_the_fermi_level": {"−1.5 to 0 eV": 0.17, "−0.3 to 0 eV": 0.23, "0 to 0.3 eV": 0.2, "0 to 1.5 eV": 0.28}, "shares_at_the_fermi_level_percent": {"Hf 5d": 76, "C 2p": 10, "N 2p": 8, "O 2p": 2, "the rest": 4}, "states_at_the_fermi_level_per_eV_per_atom_of_its_element": {"Hf 5d": 0.28, "C 2p": 0.075, "O 2p": 0.072, "N 2p": 0.08}}, "structure": {"cell": {"a": 6.484, "c": 15.927}, "sites": [["Hf", "6c", 0, 0, 0.2515], ["Hf", "18h", 0.1633, 0.8367, 0.08], ["C", "3a", 0, 0, 0], ["C", "9e", 0.5, 0, 0], ["O", "3b", 0, 0, 0.5], ["N", "9d", 0.5, 0, 0.5]], "relaxed_in": "r²SCAN", "starting_structure": "a calculated one from the Alexandria database"}, "ground_state": {"method": "r²SCAN", "program": "our DFT code", "energy_above_hull_meV_per_atom": 32, "magnetic_order": "none"}, "notes_on_the_results": {"notes": ["Within 1.5 eV of the Fermi level the density of states, per eV and atom and averaged over about 0.1 eV, is highest (0.35) at +1.25 eV. Within 1.5 eV of the Fermi level it is lowest (0.11) at the lower end of that range."]}, "run_times": {"this_property": ["Our DFT code, r²SCAN single point with density of states (16 atoms, 7×7×7 k-mesh, 13×13×13 k-mesh for the density of states): 53 s on 16 vCPUs (Intel Xeon)."]}}